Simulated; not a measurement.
{"formula": "K3V(PO4)2", "space_group": "P-3m1", "property": "Bader charges", "method": {"name": "r²SCAN+U (U = 1 eV on V), with Bader's analysis of the density", "program": "our DFT code", "known_error": "In our tests on over 100 crystals, our DFT code's and VASP's mean charges of an element differed by 0.01 e in the median, and by about 0.3 e at most, in perchlorates, where our DFT code's match a calculation with all the electrons."}, "notes": ["A Bader charge is not an oxidation state: in a salt it's usually smaller, and in an alloy it also counts how the atoms share the space.", "Our own script averages the atoms' charges, and gives any maximum of the density on a bond between two like atoms of a non-metal or metalloid to those atoms.", "The remaining notes are on the crystal's structure and ground state.", "In our tests on oxides, the gap in r²SCAN with a U missed measured ones by 0.5 eV on average, and was about as often too wide as too narrow.", "r²SCAN+U can choose the wrong magnetic order, or give one to a crystal that really has none."], "caution": "The crystal's structure or ground state is in some doubt; see the notes after the results.", "structure": {"cell": {"a": 5.393, "c": 7.494}, "sites": [["K", "1a", 0, 0, 0], ["K", "2d", "1/3", "2/3", 0.2706], ["V", "1b", 0, 0, 0.5], ["P", "2d", "1/3", "2/3", 0.7258], ["O", "2d", "1/3", "2/3", 0.9266], ["O", "6i", 0.1771, 0.8229, 0.6552]], "relaxed_in": "r²SCAN+U (U = 1 eV on V)", "starting_structure": "a calculated one from the Alexandria database"}, "values": {"mean_charges_e": {"K": 0.87, "V": 2.08, "P": 3.87, "O": -1.55}, "mean_basin_volumes_Å3": {"K": 18.1, "V": 8.0, "P": 2.7, "O": 15.1}}, "ground_state": {"method": "r²SCAN+U", "program": "our DFT code", "energy_above_hull_meV_per_atom": 16, "magnetic_order": "antiferromagnetic"}, "notes_on_the_results": {"notes": ["The remaining notes are on the crystal's structure and ground state.", "The crystal lies 16 meV per atom above another structure of this formula, in space group P2_1/c."]}, "run_times": {"this_property": ["Our DFT code, r²SCAN+U single point with Bader charges (28 atoms, 144 k-points, spin-polarised): 50 s on 16 vCPUs (Intel Xeon)."]}}